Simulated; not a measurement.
{"formula": "Mg14ZnSb", "space_group": "P-6m2", "property": "Bader charges", "method": {"name": "r²SCAN, with Bader's analysis of the density", "program": "our DFT code", "known_error": "In our tests on over 100 crystals, our DFT code's and VASP's mean charges of an element differed by 0.01 e in the median, and by about 0.3 e at most, in perchlorates, where our DFT code's match a calculation with all the electrons."}, "notes": ["A Bader charge is not an oxidation state: in a salt it's usually smaller, and in an alloy it also counts how the atoms share the space.", "Our own script averages the atoms' charges, and gives any maximum of the density on a bond between two like atoms of a non-metal or metalloid to those atoms.", "Electrons between the atoms, as in an electride, count as an atom's unless the density has a maximum there.", "The values leave out spin–orbit coupling."], "caution": "Some of these results are doubtful; see the notes after them.", "structure": {"cell": {"a": 6.289, "c": 10.243}, "sites": [["Mg", "2g", 0, 0, 0.2507], ["Mg", "3j", 0.8344, 0.1656, 0], ["Mg", "3k", 0.8334, 0.1666, 0.5], ["Mg", "6n", 0.4995, 0.5005, 0.2435], ["Zn", "1c", "1/3", "2/3", 0], ["Sb", "1d", "1/3", "2/3", 0.5]], "relaxed_in": "r²SCAN", "starting_structure": "a calculated one from the Alexandria database"}, "values": {"mean_charges_e": {"Mg": null, "Zn": -2.61, "Sb": -2.75}, "mean_basin_volumes_Å3": {"Mg": 12.7, "Zn": 44.1, "Sb": 50.9}, "electrons_outside_the_atoms_per_formula_unit": null}, "ground_state": {"method": "r²SCAN", "program": "our DFT code", "energy_above_hull_meV_per_atom": 68, "magnetic_order": "none"}, "notes_on_the_results": {"notes": ["The density has maxima away from the nuclei, whose 7.89 electrons per formula unit belong to no atom.", "Some are so faint that a small change of the density could remove them. Mg has +0.95 e with them and about +0.52 without, so its charge is not settled.", "The basins leave out 22% of the cell, where the density is under 0.001 electrons per bohr³ or belongs to no atom.", "The remaining notes are on the crystal's structure and ground state.", "Learned potentials relaxed some other structures of this formula and put them higher, and DFT didn't calculate them, so one may still be lower."]}, "run_times": {"this_property": ["Our DFT code, r²SCAN single point with Bader charges (16 atoms, 847 k-points): 35 s on 16 vCPUs (AMD EPYC)."]}}